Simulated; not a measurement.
{"subject": "Segregation of Al in place of Si to the coincidence interface of tetragonal MoSi2(110) with Ti-terminated TiN(111)", "series": ["Guests in place of Si at the coincidence interface of tetragonal MoSi2(110) with Ti-terminated TiN(111), in which the guest changes", "Al in place of Si at the interfaces of MoSi2 (C11b), in which the other material or the faces that meet changes"], "method": "Plane-wave PAW r²SCAN, at a cutoff of 510 eV, with no spin–orbit coupling, zero-point energy or entropy. The periodic cell has 135 sites and one guest for every 0.71 nm² of the interface, 9.0 Å from its images. Its size is fixed, and its second interface, whose atoms are held, is 13.6 Å away across the MoSi2. The learned potential PET-MAD proposed forms at the interface from 63 starts. r²SCAN relaxed 11 of those forms, mostly the likeliest to be lowest. The perfect crystal, in a cell of 81 sites, was searched likewise. Throughout, the perfect crystal included, the guest replaces one Si atom. It may prefer another sort of site, which isn't compared here. A guest beside a vacancy wasn't tried, and a large one may lie lower there. Nor was it tried on the sites of the TiN or inside that, where it may lie lower. Relaxations ran to 0.015 eV/Å, looser than the program's default, on 6 k-points with a Gaussian smearing of 0.25 eV. Each energy is a single point on 35 k-points, at a smearing of 0.15 eV, with a search for lower electronic states, extrapolated to no smearing. In those the program solves a few k-points and interpolates to the rest, which isn't its default, and the search's trials take a coarser mesh. The other cells' meshes are about as dense. The other methods are such single points on r²SCAN's lowest structures, scaled to their own volume of MoSi2: PBEsol (480 eV, lengths × 0.9978) and RPBE (480 eV, lengths × 1.0101). Neighbours are an element's atoms up to 1.25 times as far as its nearest. A segregation energy is a form's energy less that of the guest's lowest form in the perfect crystal, so a negative one means that the interface binds it. The perfect crystal's lowest form was also relaxed in r²SCAN in a cell of 432 sites. That changes its lowest energy by -0.05 eV in r²SCAN, -0.03 eV in PBEsol and -0.03 eV in RPBE, and the segregation energies count from there. Whether the guest would dissolve or precipitate isn't tested.", "known_errors": "In our tests on 6 cases at interfaces, twice the area moved the lowest segregation energy by 0.04 eV on average (8% of the mean size, and at most 0.11 eV), and the change in the work of separation by 0.07 eV on average (8% of the mean size, and at most 0.18 eV). Harder searches on other potentials found a form over 0.05 eV lower, in the bulk or at the interface, in none of 20 random cases, and on the faces in 4 of 20. None of those tests had a compound wire or SiO2. In MoSi2 and WSi2 a defect's energy can converge slowly with the cell's size. So a weak binding's sign may differ at a lower coverage. ", "lab_check": "Too few measurements could be compared to pass or fail our segregation energies at interfaces. Against the only one, a loosely measured enthalpy at Al's interface with Al₂O₃, r²SCAN bound the guest too weakly, by 57% of the measured size.", "clean_interface": {"method": "r²SCAN", "surface_cells_of_wire_and_partner": [4, 9], "angle_between_their_shortest_lattice_vectors_deg": 0.1, "wire_strain_percent": 0, "partner_principal_strains_percent": [0.9, 0.6], "wire_thickness_A": 13.6, "partner_thickness_A": 9.6, "wire_atoms_in_a_full_layer": 12, "wire_atoms_added_at_the_interface": 0, "wires_outer_layers": [{"atoms": 12, "spacing_from_the_partners_first_layer_A": 2.34}], "pairs_across_the_interface": {"Mo-N": {"shortest_A": 3.6}, "Mo-Ti": {"shortest_A": 2.52, "within_3.77_A": {"pairs_per_nm2": 24.0, "mean_A": 3.26}}, "Si-N": {"shortest_A": 3.49}, "Si-Ti": {"shortest_A": 2.47, "within_3.25_A": {"pairs_per_nm2": 19.8, "mean_A": 2.66}}}, "work_of_separation_J_m2": 4.33, "work_of_parting_one_layer_within_the_wire_J_m2": 3.93, "found_by": "learned potentials' searches over translations and the number of the wire's formula units, with the lowest forms relaxed in r²SCAN. The orientation and termination were chosen, and the interface was kept sharp."}, "in_the_perfect_crystal": [{"form": "in place of Si", "r²SCAN": {"site_without_the_guest": {"neighbours": "9 Si at a mean 2.88 Å and 5 Mo at a mean 2.60 Å", "Voronoi_volume_A3": 13.4}, "guest_to_neighbours_A": {"Si": [2.58, 2.62, 2.62, 2.62, 2.62, 3.18, 3.18, 3.18, 3.18], "Mo": [2.64, 2.66, 2.66, 2.66, 2.66]}, "guest_Voronoi_volume_A3": 13.6, "largest_move_of_the_host_A": 0.04, "guest_Bader_charge_e": 1.96, "guest_Hirshfeld_moment_muB": 0.0}, "PBEsol": {"guest_Hirshfeld_moment_muB": 0.0}, "RPBE": {"guest_Hirshfeld_moment_muB": 0.0}}], "at_the_interface": [{"form": "in place of Si, 1.1 Å from the plane", "such_places_per_nm2": 2.82, "r²SCAN": {"site_without_the_guest": {"neighbours": "4 Mo at a mean 2.62 Å, 5 Si at a mean 2.76 Å, 2 Ti at a mean 2.71 Å and 3 N at a mean 3.94 Å", "Voronoi_volume_A3": 14.2}, "guest_to_neighbours_A": {"Si": [2.59, 2.61, 2.65, 2.65, 3.18], "Mo": [2.64, 2.65, 2.69, 2.69], "Ti": [2.75, 2.77, 3.4], "N": [3.52, 4.16, 4.17]}, "guest_Voronoi_volume_A3": 14.5, "largest_move_of_the_host_A": 0.08, "guest_Bader_charge_e": 1.43, "guest_Hirshfeld_moment_muB": 0.0, "segregation_energy_eV": 0.03}, "PBEsol": {"guest_Hirshfeld_moment_muB": 0.0}, "RPBE": {"guest_Hirshfeld_moment_muB": 0.0}}, {"form": "in place of Si, 1.1 Å from the plane", "such_places_per_nm2": 2.82, "r²SCAN": {"site_without_the_guest": {"neighbours": "4 Si at a mean 2.64 Å, 4 Mo at a mean 2.63 Å and 3 Ti at a mean 2.89 Å", "Voronoi_volume_A3": 14.1}, "guest_to_neighbours_A": {"Si": [2.58, 2.58, 2.65, 2.66, 3.22], "Mo": [2.63, 2.64, 2.71, 2.72], "Ti": [2.74, 2.76, 3.36]}, "guest_Voronoi_volume_A3": 14.5, "largest_move_of_the_host_A": 0.08, "guest_Bader_charge_e": 1.42, "guest_Hirshfeld_moment_muB": 0.0, "segregation_energy_eV": 0.04}}, {"form": "in place of Si, 1.1 Å from the plane (the roomiest site)", "such_places_per_nm2": 1.41, "r²SCAN": {"site_without_the_guest": {"neighbours": "4 Mo at a mean 2.62 Å, 6 Si at a mean 2.85 Å, 3 Ti at a mean 2.91 Å and 3 N at a mean 3.94 Å", "Voronoi_volume_A3": 14.2}, "guest_to_neighbours_A": {"Si": [2.6, 2.62, 2.67, 2.67, 3.2, 3.2], "Mo": [2.64, 2.64, 2.68, 2.7], "Ti": [2.75, 2.75, 3.39], "N": [3.52, 4.18, 4.18]}, "guest_Voronoi_volume_A3": 14.5, "largest_move_of_the_host_A": 0.07, "guest_Bader_charge_e": 1.48, "guest_Hirshfeld_moment_muB": 0.0, "segregation_energy_eV": 0.06}}, {"form": "in place of Si, 1.1 Å from the plane", "such_places_per_nm2": 1.41, "r²SCAN": {"site_without_the_guest": {"neighbours": "4 Si at a mean 2.66 Å, 4 Mo at a mean 2.63 Å and 3 Ti at a mean 2.88 Å", "Voronoi_volume_A3": 14.2}, "guest_to_neighbours_A": {"Si": [2.58, 2.64, 2.65, 2.65, 3.22, 3.22], "Mo": [2.64, 2.64, 2.7, 2.7], "Ti": [2.74, 2.74, 3.36]}, "guest_Voronoi_volume_A3": 14.5, "largest_move_of_the_host_A": 0.08, "guest_Bader_charge_e": 1.45, "guest_Hirshfeld_moment_muB": 0.0, "segregation_energy_eV": 0.06}}, {"form": "in place of Si, 3.4 Å from the plane", "such_places_per_nm2": 1.41, "r²SCAN": {"site_without_the_guest": {"neighbours": "5 Mo at a mean 2.61 Å and 5 Si at a mean 2.64 Å", "Voronoi_volume_A3": 13.6}, "guest_to_neighbours_A": {"Si": [2.58, 2.61, 2.61, 2.66, 2.66, 3.2, 3.2, 3.22, 3.22], "Mo": [2.62, 2.63, 2.65, 2.65, 2.71]}, "guest_Voronoi_volume_A3": 13.8, "largest_move_of_the_host_A": 0.06, "guest_Bader_charge_e": 1.95, "guest_Hirshfeld_moment_muB": 0.0, "segregation_energy_eV": 0.08}}, {"form": "in place of Si, 3.4 Å from the plane", "such_places_per_nm2": 2.82, "r²SCAN": {"site_without_the_guest": {"neighbours": "5 Mo at a mean 2.60 Å and 8 Si at a mean 2.83 Å", "Voronoi_volume_A3": 13.4}, "guest_to_neighbours_A": {"Si": [2.6, 2.61, 2.61, 2.62, 2.66, 3.0, 3.19, 3.2, 3.24], "Mo": [2.62, 2.62, 2.65, 2.67, 2.68]}, "guest_Voronoi_volume_A3": 13.6, "largest_move_of_the_host_A": 0.05, "guest_Bader_charge_e": 1.97, "guest_Hirshfeld_moment_muB": 0.0, "segregation_energy_eV": 0.09}}, {"form": "in place of Si, 1.4 Å from the plane (the tightest site)", "such_places_per_nm2": 1.41, "r²SCAN": {"site_without_the_guest": {"neighbours": "4 Mo at a mean 2.58 Å, 6 Si at a mean 2.70 Å and 1 Ti at a mean 2.47 Å", "Voronoi_volume_A3": 12.9}, "guest_to_neighbours_A": {"Si": [2.45, 2.55, 2.55, 2.56, 2.99, 2.99], "Mo": [2.49, 2.63, 2.68, 2.69], "Ti": [2.55]}, "guest_Voronoi_volume_A3": 13.2, "largest_move_of_the_host_A": 0.06, "guest_Bader_charge_e": 1.6, "guest_Hirshfeld_moment_muB": 0.0, "segregation_energy_eV": 0.37}}], "lowest_form": {"segregation_energy_eV": {"r²SCAN": 0.03, "PBEsol": 0.02, "RPBE": 0.03}, "agreement": "In r²SCAN, PBEsol and RPBE the value is within 0.05 eV of zero."}, "cohesion": {"method": "The cell is parted between its two materials by 13 Å of vacuum, with a dipole correction, and relaxed. The change in the work of separation is the guest's energy on the faces less that in its lowest form at the interface (Rice and Wang's measure), so a positive one strengthens it and a negative one embrittles it. This is ideal brittle parting, with no plasticity, and it matters only as far as the guest gathers there. r²SCAN relaxed 3 of the potential's forms on the faces. The two materials stay joined at the cell's second interface.", "lab_check": "This sort missed its lab check, of the sign of a guest's effect on adhesion. With the guest in the lowest form that counted on either face, r²SCAN (in some cases r²SCAN+rVV10) had the right sign in 12 of 13 cases where it lowers a measured adhesion, and in 6 of 11 where it raises one (3 of 11 before we found values on oxides' faces unsound, and stopped counting them). With the guest kept on the wire's face those were 9 of 13 and 9 of 11. Most of the measurements are loose, and a bare face can be far more reactive than a real one.", "doubts": ["Some of these results are doubtful; see the notes after them."], "with_the_guest_on_the_face_of_the_wire": {"form": "in place of Si, in the outermost plane of the face of MoSi2", "r²SCAN": {"site_without_the_guest": {"neighbours": "4 Si at a mean 2.61 Å and 4 Mo at a mean 2.61 Å"}, "guest_to_neighbours_A": {"Si": [2.54, 2.63, 2.63, 2.68], "Mo": [2.68, 2.69, 2.69, 2.74]}, "largest_move_of_the_host_A": 0.08, "guest_Bader_charge_e": 1.76, "guest_Hirshfeld_moment_muB": 0.0, "change_in_work_function_eV": -0.04, "segregation_energy_eV": -0.27}, "PBEsol": {"guest_Hirshfeld_moment_muB": 0.0}, "RPBE": {"guest_Hirshfeld_moment_muB": 0.0}, "change_in_work_of_separation_eV_per_guest": {"r²SCAN": -0.31, "PBEsol": -0.3, "RPBE": -0.28}, "at_this_coverage": {"r²SCAN": {"J_m2": -0.07, "percent_of_the_clean_work": -1.6}}, "agreement": "The methods agree on the sign. In r²SCAN, PBEsol and RPBE it lowers the work of separation of the interface. They span 0.03 eV, or 10% of the largest."}, "with_the_guest_on_the_face_of_the_other_material": {"form": "2.1 Å beyond the outermost plane of the face of TiN, with one Si site left empty on the other face", "r²SCAN": {"site_without_the_guest": {"neighbours": "4 Si at a mean 2.61 Å and 4 Mo at a mean 2.61 Å"}, "guest_to_neighbours_A": {"Ti": [2.69, 2.69, 2.69], "N": [3.63, 3.63, 3.63]}, "largest_move_of_the_host_A": 0.07, "guest_Bader_charge_e": -0.63, "guest_Hirshfeld_moment_muB": 0.14, "change_in_work_function_eV": -0.1, "segregation_energy_eV": 1.19}, "PBEsol": {"guest_Hirshfeld_moment_muB": 0.0}, "RPBE": {"guest_Hirshfeld_moment_muB": 0.03}, "change_in_work_of_separation_eV_per_guest": {"r²SCAN": 1.16, "PBEsol": 1.34, "RPBE": 1.04}, "at_this_coverage": {"r²SCAN": {"J_m2": 0.26, "percent_of_the_clean_work": 6.1}}, "agreement": "The methods agree on the sign. In r²SCAN, PBEsol and RPBE it raises the work of this parting, which isn't the easiest. They span 0.30 eV, or 22% of the largest."}, "notes_on_the_results": {"doubts": ["In r²SCAN, PBEsol and RPBE, on the faces, the cell without the guest is magnetic, and the guest can change its moments.", "The clean MoSi2 parts more easily within itself, so this isn't where the joint would break, and its own atoms may also gain by staying on the other face."]}}, "structure": {"about": "The lowest form at the interface, relaxed in r²SCAN, in Å, from the guest outwards. The interface is normal to z.", "cell": [[9.035, 0.0, 0.0], [4.496, 7.837, 0.0], [1.122, 0.65, 23.159]], "atoms": "Al 0.00 0.00 0.00; Si 2.20 1.36 0.05; Si -2.24 1.30 -0.29; Mo -2.28 -1.33 -0.11; Mo -0.01 2.64 -0.12; Si -0.07 -2.65 0.05; Si -1.13 -0.66 -2.31; Mo 2.33 -1.34 -0.03; Mo 1.15 0.65 -2.34; Ti -0.75 -1.33 2.29; Ti 0.75 1.31 2.32; Si 1.15 -1.95 -2.24; Si -1.10 1.96 -2.36; Ti -2.27 1.29 2.18; N -0.76 0.43 3.41; Ti 2.23 -1.30 2.49; Si 3.39 -0.67 -2.27; N 2.25 0.46 3.47; Mo -1.10 -3.26 -2.35; N 0.73 -2.19 3.47; Si 1.10 3.25 -2.38; Mo -3.41 0.64 -2.35; Si -4.48 0.01 -0.01; Si -2.24 3.88 0.01; Si 2.23 3.90 -0.31; Ti 3.74 1.27 2.25; Si 3.39 1.95 -2.31; Si -3.38 -1.96 -2.32; Si 0.02 0.00 -4.58; Ti -3.82 -1.30 2.25; Ti -0.79 3.95 2.29; N -2.27 -2.18 3.40; N 0.73 3.06 3.41; Ti 0.72 -0.43 4.67; Ti 2.24 3.92 2.16; N -3.78 0.43 3.40; N -2.28 3.05 3.40; Ti -2.27 -0.43 4.57; Ti -0.78 2.17 4.58; Si -4.46 -2.68 0.03; Mo 4.52 2.60 -0.11; Si 2.25 1.29 -4.58; Si 0.01 -2.62 -4.58; Mo 2.27 -1.31 -4.59; Mo -2.25 -1.31 -4.60; Mo -0.01 2.61 -4.60; Si -2.28 1.29 -4.60; Ti 2.24 2.18 4.63; Ti -0.75 -3.05 4.62; N 3.75 3.04 3.39; Ti 3.77 -0.42 4.66; Ti 2.25 -3.06 4.66; N 0.75 1.32 5.87; N -0.77 -1.32 5.87; N -2.28 1.30 5.82; Si -2.23 -3.91 -4.59; Si -4.51 0.00 -4.60; N 2.25 -1.30 5.90; N -5.27 -2.18 3.47; Ti -3.77 -3.05 4.62; Si 5.64 3.26 -2.32; Mo -5.64 -3.27 -2.33; Ti 5.27 3.94 2.26; Mo 4.51 2.61 -4.60; Si -4.53 -2.62 -4.58; Mo 1.13 0.65 -6.85; Si -1.15 -0.66 -6.86; N 3.74 1.32 5.86; N -3.77 -1.32 5.86; N -0.76 3.92 5.87; Ti -0.75 0.43 7.07; Si 1.15 -1.95 -6.83; Si -1.14 1.96 -6.85; Ti 5.26 2.17 4.56; N 2.23 3.92 5.87; Ti 0.76 -2.17 7.15; Ti 2.24 0.43 7.16; Si 1.10 3.25 -6.84; Si 3.38 -0.66 -6.84; Mo -1.12 -3.27 -6.85; Mo -3.39 0.65 -6.87; Ti -2.26 -2.18 7.11; Ti 0.73 3.04 7.12; Si -3.37 -1.95 -6.86; Si 3.40 1.96 -6.86; Ti -2.27 3.06 7.07; Ti -3.80 0.42 7.07; N 0.74 -0.43 8.32; N -0.75 2.18 8.26; N -2.27 -0.46 8.26; Ti 3.75 3.05 7.10; N 5.23 3.91 5.86; N -0.76 -3.05 8.32; N 2.24 2.17 8.33; Si -6.75 -3.91 -4.58; Si 0.00 0.00 -9.12; N 3.76 -0.43 8.32; N 2.26 -3.05 8.32; Ti -5.28 -2.18 7.16; Si -0.02 -2.62 -9.06; Si 5.63 3.25 -6.86; Mo -5.64 -3.27 -6.85; Mo -0.03 2.60 -9.09; Mo 2.27 -1.30 -9.10; Si 2.25 1.30 -9.13; Mo -2.26 -1.30 -9.14; Si -2.28 1.30 -9.18; Ti -0.77 -1.29 9.43; Ti 0.70 1.30 9.47; Ti -2.28 1.30 9.23; N -3.77 -3.05 8.33; Ti 2.27 -1.30 9.53; N 5.24 2.18 8.26; Si -2.23 -3.90 -9.06; Si -4.51 0.01 -9.17; Ti -0.79 3.89 9.47; Ti -3.76 -1.28 9.47; Ti 3.78 1.30 9.47; Si -4.52 -2.61 -9.13; Mo 4.51 2.61 -9.14; Ti 2.23 3.91 9.56; Si 1.11 -1.97 -11.15; Mo 1.12 0.65 -11.33; Ti 5.26 3.90 9.43; Si -1.12 -0.69 -11.45; Si 1.13 3.28 -11.13; Si -1.07 2.00 -11.47; Mo -1.12 -3.26 -11.31; Mo -3.40 0.65 -11.41; Si 3.35 -0.67 -11.44; Si -6.77 -3.92 -9.13; Si 3.33 2.02 -11.48; Si -3.36 -2.03 -11.48; Mo -5.65 -3.26 -11.33; Si 5.60 3.29 -11.45"}, "run_times": ["relaxations with the learned potential PET-MAD, which propose the guest's sites, 3 runs (81 to 135 atoms): 56 to 272 s each on 16 vCPUs (AMD EPYC, Intel Xeon).", "r²SCAN relaxation, 16 runs (81 to 135 atoms): 33 to 880 s each on 8 vCPUs (AMD EPYC, AMD EPYC 9755, Intel Xeon).", "r²SCAN single point, with a search for lower electronic states, in the DFT code, 4 runs (81 atoms): 231 to 500 s each on 8 vCPUs (AMD EPYC).", "PBEsol stresses of the perfect crystal, for its lattice, in the DFT code (3 atoms): 20 s on 16 vCPUs (AMD EPYC).", "PBEsol single point, with a search for lower electronic states, in the DFT code, 4 runs (81 atoms): 78 to 196 s each on 8 vCPUs (AMD EPYC).", "RPBE stresses of the perfect crystal, for its lattice, in the DFT code (3 atoms): 19 s on 16 vCPUs (AMD EPYC).", "RPBE single point, with a search for lower electronic states, in the DFT code, 4 runs (81 atoms): 91 to 208 s each on 8 vCPUs (AMD EPYC).", "r²SCAN single point, with a search for lower electronic states, in the DFT code, 2 runs (135 atoms): 37 to 137 s each on one H200.", "r²SCAN single point, with a search for lower electronic states, in the DFT code, 7 runs (135 atoms): 489 to 935 s each on 16 vCPUs (Intel Xeon).", "PBEsol single point, with a search for lower electronic states, in the DFT code, 5 runs (135 to 432 atoms): 23 to 56 s each on one H100.", "PBEsol single point, with a search for lower electronic states, in the DFT code, 2 runs (135 atoms): 19 to 51 s each on one H200.", "RPBE single point, with a search for lower electronic states, in the DFT code, 7 runs (135 to 432 atoms): 21 to 55 s each on one H100.", "r²SCAN relaxation (135 atoms): 44 s on one H200.", "r²SCAN relaxation, 5 runs (135 to 432 atoms): 15 to 76 s each on one H100.", "r²SCAN single point, with a search for lower electronic states, in the DFT code, in which at least one calculation stopped for want of memory, 2 runs: 152 to 605 s each on 16 vCPUs (Intel Xeon).", "r²SCAN single point, with a search for lower electronic states, in the DFT code, 4 runs (135 to 432 atoms): 46 to 165 s each on one H100.", "rev-vdW-DF2 stresses of the perfect crystal, for its lattice, in the DFT code (3 atoms): 36 s on 16 vCPUs (Intel Xeon).", "rev-vdW-DF2 single point, with a search for lower electronic states, in the DFT code, 2 runs (81 atoms): 112 to 135 s each on 8 vCPUs (AMD EPYC).", "rev-vdW-DF2 single point, with a search for lower electronic states, in the DFT code, 2 runs (432 atoms): 21 to 34 s each on one H100."]}